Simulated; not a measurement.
{"formula": "Ir4Sn3Ge", "space_group": "Pm", "property": "orbital make-up of the electronic states", "method": {"name": "r²SCAN, with Löwdin's projections of the states", "program": "our DFT code", "known_error": "In our tests on 61 crystals, our DFT code and VASP agreed within 0.05 eV on a centre and 1 point on a share nine times in ten, but another choice of orbitals often changes a share by 10 to 60% of itself, and typically moves a centre by 0.1 eV, or by 0.3 for an early metal's d and 0.7 for a metal's p."}, "notes": ["Our DFT code projects the states on free atoms' orbitals, made orthogonal by Löwdin's method, and our own script averages over energy, so counts and shares are approximate.", "A shell's centre is the mean energy of the middle 80% of its filled states, over all its element's atoms, and its marks are the means around their 10% and 90% points. Its count includes its share of the bonds, so a formally empty shell has one too.", "Energies are from the Fermi level, and states are counted down to −12 eV, or −17 for Sn 5s, Sn 5p, Ge 4s and Ge 4p. A shell may have gaps between its marks, so its centre is a mean and needn't be a level. Weight in a distant band can pull a mark far out, and the centre too.", "Densities of states are of both spins, and are converged to about 5%, except beside narrow peaks and in dips. Those at the Fermi level are averaged over about 0.1 eV, so beside a steep edge they take in its tail.", "The rest of the states lies in shells that aren't named, such as most elements' outer s, or in no orbital, as between the atoms. Most metals' empty p shells aren't projected on, so their neighbours' counts and shares take in part of that weight.", "These states are calculated without spin–orbit coupling, which would split Ir 5d and Sn 5p."], "structure": {"cell": {"a": 5.661, "b": 3.915, "c": 6.668, "beta": 90.14}, "sites": [["Ir", "1a", 0, 0, 0], ["Ir", "1a", 0.4835, 0, 0.9683], ["Ir", "1b", 0.0057, 0.5, 0.4947], ["Ir", "1b", 0.4862, 0.5, 0.5374], ["Sn", "1a", 0.2718, 0, 0.3293], ["Sn", "1a", 0.7689, 0, 0.6568], ["Sn", "1b", 0.722, 0.5, 0.1675], ["Ge", "1b", 0.2185, 0.5, 0.8409]], "relaxed_in": "r²SCAN", "starting_structure": "a calculated one from the Open Quantum Materials Database"}, "values": {"filled_shells": {"Ir 5d": {"electrons_per_atom": 8.2, "centre_eV": -2.69, "lower_mark_eV": -5.2, "upper_mark_eV": -0.9}, "Sn 5s": {"electrons_per_atom": 1.4, "centre_eV": -7.98, "lower_mark_eV": -10.0, "upper_mark_eV": -3.6}, "Sn 5p": {"electrons_per_atom": 2.5, "centre_eV": -3.85, "lower_mark_eV": -7.3, "upper_mark_eV": -1.3}, "Ge 4s": {"electrons_per_atom": 1.5, "centre_eV": -9.22, "lower_mark_eV": -10.8, "upper_mark_eV": -4.4}, "Ge 4p": {"electrons_per_atom": 2.6, "centre_eV": -4.06, "lower_mark_eV": -6.8, "upper_mark_eV": -1.4}}, "states_at_the_fermi_level_per_eV_per_atom": 0.36, "mean_states_per_eV_per_atom_in_ranges_from_the_fermi_level": {"−1.5 to 0 eV": 0.77, "−0.3 to 0 eV": 0.37, "0 to 0.3 eV": 0.35, "0 to 1.5 eV": 0.33}, "shares_at_the_fermi_level_percent": {"Ir 5d": 56, "Sn 5p": 22, "Ge 4p": 8, "Sn 5s": 5, "Ge 4s": 2, "the rest": 7}, "states_at_the_fermi_level_per_eV_per_atom_of_its_element": {"Ir 5d": 0.4, "Sn 5s": 0.052, "Sn 5p": 0.21, "Ge 4s": 0.05, "Ge 4p": 0.23}}, "ground_state": {"method": "r²SCAN", "program": "our DFT code", "energy_above_hull_meV_per_atom": 45, "magnetic_order": "none"}, "notes_on_the_results": {"notes": ["Within 1.5 eV of the Fermi level the density of states, per eV and atom and averaged over about 0.1 eV, is highest (1.40) at the lower end of that range. Within 1.5 eV of the Fermi level it is lowest (0.29) at +0.65 eV."]}, "run_times": {"this_property": ["Our DFT code, r²SCAN single point with density of states (8 atoms, 378 k-points, 2,040-point k-mesh for the density of states): 58 s on 16 vCPUs (AMD EPYC)."]}}